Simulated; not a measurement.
{"formula": "V4WS8", "space_group": "P6_3/mmc", "property": "magnetic moments under pressure", "method": {"name": "r²SCAN, from cells of slightly less and more volume with the shape and atoms relaxed, at 0 K", "program": "dft", "known_error": "In our tests of r²SCAN on three strongly magnetic metals, the net moment's fall with pressure was within 12% of the measured one in two of them, but three times too small in YFe₂, and in 29 crystals whose d ln m/d ln V was 1 or more, another meta-GGA found no magnetic order in half, and typically differed by a factor of two in the rest."}, "notes": ["The values leave out spin–orbit coupling.", "The remaining notes are on the crystal's structure and ground state.", "The magnetic orders were compared without spin–orbit coupling, which is strong on W, and can change which is lowest.", "r²SCAN can give a metal moments that are too large, or that the real one lacks, and can choose the wrong order."], "caution": "The crystal's structure or ground state is in some doubt; see the notes after the results.", "values": {"log_moment_slope_with_log_volume": 6.58, "hydrostatic_bulk_modulus_GPa": 84.6}, "structure": {"cell": {"a": 6.439, "c": 11.948}, "sites": [["W", "2a", 0, 0, 0], ["V", "2b", 0, 0, 0.25], ["V", "6h", 0.4916, 0.9832, 0.25], ["S", "4f", "1/3", "2/3", 0.124], ["S", "12k", 0.167, 0.334, 0.6284]], "relaxed_in": "r²SCAN", "starting_structure": "a guess, made by putting other elements into a known structure and scaling its cell"}, "ground_state": {"method": "r²SCAN", "program": "dft", "energy_above_hull_meV_per_atom": 164, "magnetic_order": "ferrimagnetic", "kind_of_order_is_decided_in_this_method": false}, "notes_on_the_results": {"notes": ["With 2% less and more volume (steps of 0.02 in ln V), and the shape and atoms relaxed, in the same magnetic order, the pressure changes by +1.81 and −1.57 GPa, which is a bulk modulus of 84.6 GPa. Each 1% of volume changes a by 0.35% and c by 0.30%.", "The integral of the spin density's size, which is 0.33 μB per atom, changes by −12.79% when squeezed and by +13.53% when stretched, so d ln m/d ln V is 6.58. The net moment changes by −0.005 and +0.019 μB per formula unit.", "The remaining notes are on the crystal's structure and ground state.", "The magnetic order is undecided, since the lowest states are too close to rank with confidence.", "In its magnetic order, a distortion shifts atoms by up to 0.01 Å, which is averaged out in the structure that is given.", "The ground state's bands, in r²SCAN, touch or overlap only slightly, and that functional can close a real gap.", "Spin–orbit coupling takes the ground state's density of states at the Fermi level from 0.07 to 0.10 per eV per atom."]}, "run_times": {"this_property": ["r²SCAN relaxation in a fixed cell, 6 runs (26 atoms, 240 k-points, spin-polarised): from 2.1 min (1 step) to 10 min (4 steps) on 16 vCPUs (AMD EPYC), summing to 30 min."]}}